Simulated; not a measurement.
{"formula": "TiTe4", "space_group": "P4/mcc", "property": "phonon-limited electrical resistivity", "method": {"name": "Harmonic phonons and their coupling to the electrons by linear response in PBEsol, with spin–orbit coupling, and then the Boltzmann equation, whose result our own script scales to the converged plasma energy", "program": "dft", "known_error": "In our tests on 16 heavy metals it gave 0.6 to 1.3 times the measured resistivities, and typically 0.85 times."}, "notes": ["The mesh of phonons stands for a supercell 11 Å wide. The electrons' smearing of 0.4 eV, with which the phonons were calculated, can hide a weak charge-density wave. For the sums over the Fermi surface, the phonons and their coupling were interpolated onto a much denser mesh.", "The resistivity that is given without an axis is the inverse of the conductivity's mean over directions, the mean free path is a mean too, and the plasma energy a root mean square.", "In our tests on 19 superconductors, which were without spin–orbit coupling, λ in PBEsol missed the value inferred from experiment by a factor of 1.4 on average.", "It's in PBEsol since we don't run r²SCAN's linear response with spin–orbit coupling."], "caution": "Some of these results are doubtful; see the notes after them.", "values": {"resistivity_300K_microohm_cm": 62, "resistivity_by_axis_300K_microohm_cm": {"a": 54, "c": 85}, "resistivity_rise_300K_percent_per_K": 0.35, "resistivity_77K_microohm_cm": 12, "resistivity_of_8nm_wire_along_best_of_three_axes_300K_microohm_cm": 140, "current_weighted_mean_free_path_300K_nm": 11, "drude_lifetime_300K_fs": 23, "electronic_thermal_conductivity_by_wiedemann_franz_300K_W_per_m_K": 12, "plasma_energy_eV": 1.9, "plasma_energy_by_axis_eV": {"a": 1.9, "c": 1.8}, "root_mean_square_fermi_speed_1e6_m_per_s": 0.39, "states_of_both_spins_at_fermi_level_per_eV_per_atom": 0.24, "electron_phonon_coupling_lambda": 0.22, "transport_electron_phonon_coupling": 0.2, "phonon_energy_below_which_half_of_the_transport_coupling_lies_meV": 12, "phonon_energy_below_which_half_of_the_resistivity_at_77K_lies_meV": 8.7}, "structure": {"cell": {"a": 6.469, "c": 6.994}, "sites": [["Ti", "2a", 0, 0, 0.25], ["Te", "8m", 0.1408, 0.3251, 0]], "relaxed_in": "r²SCAN+rVV10", "starting_structure": "a calculated one, made by putting other elements into a structure from the Materials Project or the Crystallography Open Database and relaxing it with the learned potential PET-OMat"}, "ground_state": {"method": "r²SCAN+rVV10", "program": "dft", "energy_above_hull_meV_per_atom": 24, "magnetic_order": "none"}, "notes_on_the_results": {"notes": ["A separate calculation in r²SCAN, without spin–orbit coupling, gave 96 μΩ cm at 300 K, so either value may be well off.", "The values aren't for the structure given, but for the one to which it relaxes again in PBEsol without dispersion forces or spin–orbit coupling, where its volume is 5.5% smaller and its cell's proportions change by 5%.", "The density of states is averaged over much less than 0.1 eV, and a mean over that range differs from it.", "In μΩ cm, the resistivity is 1207 times the transport coupling, λ_tr, over the square of the plasma energy in eV, times 0.97 for how fully 300 K excites the phonons, and times 0.92 for the rest: the current favours the states that scatter least, and the bands change within kT of the Fermi level. The rise with temperature and the value at 77 K are by Ziman's formula, which at 77 K lay 10 to 80% above the full Boltzmann equation in our tests.", "The wire is a square one along a, the best of three directions at right angles, whose walls scatter every electron diffusely. Wires in other directions may differ: in our two tests on cubic metals, they gave up to 7% more in NiAl, and about twice as much in ReO₃.", "The mean free path isn't scaled to the converged plasma energy, and its convergence with the mesh for the Fermi surface wasn't checked. With an eighth of the points on the mesh for the Fermi surface, the resistivity comes out 4% higher, and changes by up to 6% along single directions, and the wire's differs by 4%. That is usually mostly the coarser mesh's own error, and no error bar. The full mesh's density of states is within 3% of the converged one. The phonons' own mesh wasn't refined. At q = (0, 0, 0.5), q = (0.5, 0, 0) and q = (0.5, 0.5, 0.5) in the reciprocal axes of the cell that is given, where a distortion would double the primitive cell, the phonons are merely interpolated, so an instability there could be missed."]}, "run_times": {"this_property": ["PBEsol single point, 2 runs (10 atoms): 4 s (36 k-points) and 18 s (320 k-points) on 4 vCPUs (AMD EPYC).", "PBEsol relaxation (10 atoms, 128 k-points, 7 steps): 14 s on 4 vCPUs (AMD EPYC 9R45).", "PBEsol+SOC DFPT electron–phonon coupling with its ground state, Boltzmann resistivity and Eliashberg equations (10 atoms, 108 k-points, 4-point q-mesh, 2,048-point fine k- and q-mesh): 50 min on 60 vCPUs (AMD EPYC).", "Together these used 50 vCPU-hours."]}}